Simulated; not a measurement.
{"formula": "Tb3Cu3Sb4", "space_group": "I-43d", "property": "surface energy and band edges", "of": {"face": "(1 0 0)", "terminations": ["Cu (out of TbCu), with 2 Sb at 0.44 Å beneath it as cut", "Tb (out of TbCu), with 2 Sb at 0.44 Å beneath it as cut"]}, "method": {"name": "r²SCAN on a slab", "program": "our DFT code", "known_error": "We haven't tested such a face's values against measurement."}, "notes": ["The surface stress is rough: in our test on one face of a metal, it went from 0.8 to 1.9 N/m with the mesh and the thickness.", "The cut shares one plane's atoms unevenly between the two sides, and a face that ends in a whole plane can have very different values.", "The cut breaks 17.5 Tb–Sb (3.26 to 3.36 Å) and 6.6 Cu–Sb (2.65 Å) bonds per nm², besides 8.7 Tb–Cu (2.93 Å) contacts, for the two new faces together.", "The slab's two sides differ, so its energy and stress are their means, and any pair of numbers is in the order of the terminations.", "The slab is bare and stoichiometric. A learned potential (PET-OMat) chose its cut and starting positions, from which r²SCAN relaxed it, with its middle held. A reconstruction may have been missed.", "The remaining notes are on the crystal's structure and ground state.", "Tb is calculated as trivalent, with its 4f electrons held in the core, so their moment and levels are left out. Its PAW file is pslibrary's, regenerated with an added f projector that was set by agreement with VASP.", "With spin–orbit coupling a gap in r²SCAN is usually too narrow, so it needn't be nearer the real one than the gap without.", "The ground state's values with spin–orbit coupling are our DFT code's without it, plus the changes that VASP finds in r²SCAN, since our DFT code can't add it with our PAW files that hold 4f electrons in the core."], "caution": "Some of these results are doubtful; see the notes after them.", "structure": {"cell": {"a": 9.564}, "sites": [["Tb", "12a", 0.375, 0, 0.25], ["Cu", "12b", 0.875, 0, 0.25], ["Sb", "16c", 0.0787, 0.0787, 0.0787]], "relaxed_in": "r²SCAN", "starting_structure": "a calculated one from the Materials Project", "slab": {"atoms": 100, "thickness_A": 23.9, "surface_cell": {"a": 9.56, "b": 9.56, "gamma": 90.0}}}, "values": {"mean_surface_energy_J_per_m2": 1.14, "ionisation_energy_eV": null, "electron_affinity_eV": null, "mean_tensile_surface_stress_averaged_over_directions_N_per_m": -0.1, "outer_atoms_move_out_from_slab_middle_A": [{"Cu": -0.27}, {"Tb": -0.49}]}, "ground_state": {"method": "r²SCAN", "program": "our DFT code", "energy_above_hull_meV_per_atom": 0, "magnetic_order_without_4f_moments": "none"}, "notes_on_the_results": {"notes": ["Once relaxed, the slab seems to have an electric field inside, which tilts its levels from one face to the other. So its levels are unreliable, and aren't given as values.", "The slab has next to no gap, because its faces have states of their own or charge passes between them. Moments or a larger reconstruction could open a gap and lower the energy.", "The values leave out spin–orbit coupling, which takes the crystal's gap from 0.41 to 0.31 eV, and can move both band edges.", "Another cut of this face gives 1.23 J/m².", "Another cut of this face, which the learned potential puts about as low or lower, wasn't calculated to the end or failed a check.", "The remaining notes are on the crystal's structure and ground state.", "The ground state's band edges weren't searched for again with spin–orbit coupling, so its gap with that may be too wide.", "Without spin–orbit coupling, a narrow gap in r²SCAN of a compound of Sb, Te, Hg or Tl can be too wide as well as too narrow."]}, "run_times": {"this_property": ["The learned potential PET-OMat, first guess at the structure, which DFT may not use (20 atoms): 7 s on 4 vCPUs (Intel Xeon).", "The learned potential PET-OMat, screening and relaxations of candidate slabs, 3 runs (at most 128 atoms): from 71 s (1 face) to 2.9 min (7 faces) on 16 vCPUs (Intel Xeon), summing to 5.4 min.", "Our DFT code, r²SCAN single point, 28 runs: from 30 s (60 atoms, 9 k-points, cell with vacuum) to 20 min (100 atoms, 28 k-points, cell with vacuum) on 16 vCPUs, summing to 2.5 h.", "Our DFT code, r²SCAN single point, 4 runs: from 38 s (40 atoms, 4 k-points, cell with vacuum) to 1.9 min (20 atoms, 108 k-points) on 4 vCPUs (AMD EPYC), summing to 5.4 min.", "Our DFT code, r²SCAN relaxation in a fixed cell, 13 runs (cell with vacuum): from 28 s (40 atoms, 9 k-points, 5 steps) to 12 min (100 atoms, 15 k-points, 7 steps) on 16 vCPUs, summing to 50 min.", "Our DFT code, HSE06 single point with band energies (20 atoms, 32 k-points, bands at 1 k-point): 3.0 min on 16 vCPUs (AMD EPYC).", "Our DFT code, r²SCAN single point with band energies, 2 runs (20 atoms, bands at 1 k-point): 20 s (32 k-points) and 28 s (4×4×4 k-mesh) on 4 vCPUs (AMD EPYC).", "Our DFT code, r²SCAN single point with band energies, 4 runs (cell with vacuum): from 3.3 min (60 atoms, 16 k-points, bands at 20 k-points) to 19 min (100 atoms, 36 k-points, bands at 12 k-points) on 16 vCPUs, summing to 37 min.", "Our DFT code, HSE06 single point, 3 runs (cell with vacuum): from 99 min (60 atoms, 6 k-points) to 4.3 h (60 atoms, 9 k-points) on 32 vCPUs (Intel Xeon), summing to 8.5 h.", "Our DFT code, HSE06 single point (40 atoms, 4 k-points, cell with vacuum): 42 min on 16 vCPUs (AMD EPYC).", "Our DFT code, HSE06 single point, unfinished (60 atoms, 9 k-points, cell with vacuum): 5.0 h on 32 vCPUs (Intel Xeon).", "Together these used 510 vCPU-hours.", "These runs were for 8 cuts of its faces together."]}}